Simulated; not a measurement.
{"formula": "LiScTl2", "space_group": "P4/mmm", "property": "orbital make-up of the electronic states", "method": {"name": "r²SCAN, with Löwdin's projections of the states", "program": "our DFT code", "known_error": "In our tests on 61 crystals, our DFT code and VASP agreed within 0.05 eV on a centre and 1 point on a share nine times in ten, but another choice of orbitals often changes a share by 10 to 60% of itself, and typically moves a centre by 0.1 eV, or by 0.3 for an early metal's d and 0.7 for a metal's p."}, "notes": ["Our DFT code projects the states on free atoms' orbitals, made orthogonal by Löwdin's method, and our own script averages over energy, so counts and shares are approximate.", "A shell's centre is the mean energy of the middle 80% of its filled states, over all its element's atoms, and its marks are the means around their 10% and 90% points. Its count includes its share of the bonds, so a formally empty shell has one too.", "Energies are from the Fermi level, and states are counted down to −17 eV. A shell may have gaps between its marks, so its centre is a mean and needn't be a level. Weight in a distant band can pull a mark far out, and the centre too.", "Densities of states are of both spins, and are converged to about 5%, except beside narrow peaks and in dips. Those at the Fermi level are averaged over about 0.1 eV, so beside a steep edge they take in its tail.", "The rest of the states lies in shells that aren't named, such as most elements' outer s, or in no orbital, as between the atoms. Most metals' empty p shells aren't projected on, so their neighbours' counts and shares take in part of that weight.", "The d shell of Sc is wide enough to take in part of the neighbours' states, so its weight in the filled states and at the Fermi level can be too high.", "These states are calculated without spin–orbit coupling, which would split Tl 6p."], "caution": "The crystal's structure or ground state is in some doubt; see the notes after the results.", "values": {"filled_shells": {"Sc 3d": {"electrons_per_atom": 1.9, "centre_eV": -1.77, "lower_mark_eV": -6.5, "upper_mark_eV": -0.3}, "Tl 6s": {"electrons_per_atom": 1.4, "centre_eV": -6.91, "lower_mark_eV": -8.8, "upper_mark_eV": -3.6}, "Tl 6p": {"electrons_per_atom": 2.3, "centre_eV": -2.42, "lower_mark_eV": -7.0, "upper_mark_eV": -0.7}}, "states_at_the_fermi_level_per_eV_per_atom": 0.45, "mean_states_per_eV_per_atom_in_ranges_from_the_fermi_level": {"−1.5 to 0 eV": 0.43, "−0.3 to 0 eV": 0.36, "0 to 0.3 eV": 0.56, "0 to 1.5 eV": 0.71}, "shares_at_the_fermi_level_percent": {"Sc 3d": 52, "Tl 6p": 40, "Tl 6s": 4, "the rest": 4}, "states_at_the_fermi_level_per_eV_per_atom_of_its_element": {"Sc 3d": 0.93, "Tl 6s": 0.041, "Tl 6p": 0.36}}, "structure": {"cell": {"a": 4.914, "c": 3.635}, "sites": [["Li", "1a", 0, 0, 0], ["Sc", "1c", 0.5, 0.5, 0], ["Tl", "2e", 0, 0.5, 0.5]], "relaxed_in": "r²SCAN", "starting_structure": "a calculated one from the Open Quantum Materials Database"}, "ground_state": {"method": "r²SCAN", "program": "our DFT code", "energy_above_hull_meV_per_atom": 0, "magnetic_order": "none"}, "notes_on_the_results": {"notes": ["Within 1.5 eV of the Fermi level the density of states, per eV and atom and averaged over about 0.1 eV, is highest (1.01) at +1.05 eV. Within 1.5 eV of the Fermi level it is lowest (0.26) at −0.35 eV.", "The remaining notes are on the crystal's structure and ground state.", "Learned potentials relaxed some other structures of this formula and put them higher, and DFT didn't calculate them, so one may still be lower."]}, "run_times": {"this_property": ["Our DFT code, r²SCAN single point with density of states (4 atoms, 490 k-points, 3,528-point k-mesh for the density of states): 31 s on 4 vCPUs (Intel Xeon)."]}}